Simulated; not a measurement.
{"formula": "NiIr2F9", "space_group": "P321", "property": "magnetocrystalline anisotropy and orbital moments", "method": {"name": "r²SCAN with spin–orbit coupling, by second variation with a local stand-in for r²SCAN's exchange–correlation kernel in the spins' response", "program": "dft", "known_error": "On 20 ferromagnetic metals in our tests, given their measured structures and orders, it had the measured easy direction for 15 and the anisotropy constant within a factor of two for 10, but another order can reverse its sign."}, "notes": ["The finest k-mesh has 2,304 points, with 93 empty bands and a smearing of 0.1 eV.", "An element's sites are numbered as they come in the structure.", "The remaining notes are on the crystal's structure and ground state.", "r²SCAN+U can choose the wrong magnetic order, or give one to a crystal that really has none."], "caution": "The crystal's structure or ground state is in some doubt; see the notes after the results.", "values": {"anisotropy_constant_MJ_per_m3": null}, "structure": {"cell": {"a": 4.969, "c": 7.185}, "sites": [["Ni", "1a", 0, 0, 0], ["Ir", "2d", "1/3", "2/3", 0.3376], ["F", "3f", 0.6522, 0, 0.5], ["F", "6g", 0.0382, 0.3358, 0.1769]], "relaxed_in": "r²SCAN+U (U = 2.4 eV on Ni)", "starting_structure": "a calculated one, made by putting other elements into a structure from the Materials Project or the Crystallography Open Database and relaxing it with the learned potential PET-OMat"}, "ground_state": {"method": "r²SCAN+U", "program": "dft", "energy_above_hull_meV_per_atom": 56, "magnetic_order": "ferrimagnetic"}, "notes_on_the_results": {"notes": ["None of the figures below is given as a value, since it is an oxide or a halide that comes out as a metal, which is often false and then spoils the anisotropy.", "Spin–orbit coupling is added to the collinear state by second variation. In r²SCAN the spin moments within atomic spheres are Ni 1.71, Ir −0.24, F1 −0.03 μB. This calculation leaves out the U, so its moments and gap differ from the ground state's. The net spin moment gives μ₀M = 0.08 T.", "The spins come out lying in the plane at right angles to c. Along c they cost 23.70 meV per magnetic atom more, so K = −24.72 MJ/m³, to within about 0.01 from the k-points and their smearing.", "Orbital moments within atomic spheres, in second variation, with the spins along c and then along a, and positive where parallel to the atom's spin: Ni 0.075 and 0.088; Ir −0.045 and 0.236; F1 −0.001 and 0.010 μB.", "The remaining notes are on the crystal's structure and ground state.", "The ground state's Fermi level lies about 0.2 eV below a gap of about 1.9 eV, with 1 hole between them for every 12 atoms.", "The crystal comes out as a metal with its U, which suits insulators: a U favours moments, and an order of charges or orbitals that would open a gap can be missed.", "Spin–orbit coupling takes the ground state's density of states at the Fermi level from 0.28 to 0.44 per eV per atom."]}, "run_times": {"this_property": ["r²SCAN single point with force-theorem magnetic anisotropy, 2 runs (12 atoms, 288 k-points, spin-polarised): 41 s and 2.1 min (2,304-point k-mesh for the non-self-consistent bands) on 16 vCPUs (AMD EPYC).", "pymatgen, Ewald sums of magnetic dipoles: 1 s on 4 vCPUs (Intel Xeon).", "Together these used 45 vCPU-minutes."]}}